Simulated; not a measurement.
{"formula": "Th2Mn2Si2C", "space_group": "C2/m", "property": "plasma frequency and Fermi velocity", "method": {"name": "r²SCAN", "program": "The DFT code and BoltzTraP2 26.3.1", "known_error": "In our tests on 28 metals, its plasma frequencies missed the measured ones by 13% in the median and were mostly too high, most of all in the magnets Fe and FeSn, at 1.7 and 2.6 times the measured."}, "notes": ["BoltzTraP2 interpolated the bands from 613 irreducible k-points. The sums over the Fermi surface are at 300 K, without spin–orbit coupling. The plasma frequency is Drude's, unscreened. All electrons are taken to have one mean free path λ, which isn't calculated. Correlations that make electrons heavier are left out.", "These are the figures of the magnetic order that is given, and can change much with that order.", "The remaining notes are on the crystal's structure and ground state.", "r²SCAN can give a metal moments that are too large, or that the real one lacks, and can choose the wrong order."], "values": {"plasma_frequency_eV": 1.92, "rms_fermi_velocity_1e5_m_per_s": 2.06, "resistivity_times_mean_free_path_1e-16_ohm_m2": 29.2, "lowest_plasma_frequency_eV": 1.76, "highest_plasma_frequency_eV": 2.04, "resistivity_times_mean_free_path_along_best_axis_1e-16_ohm_m2": 25.9, "resistivity_times_mean_free_path_along_worst_axis_1e-16_ohm_m2": 33.3}, "structure": {"cell": {"a": 11.485, "b": 4.023, "c": 7.161, "beta": 130.22}, "sites": [["Th", "4i", 0.4371, 0, 0.1673], ["Mn", "4i", 0.1992, 0, 0.3175], ["Si", "4i", 0.1495, 0, 0.6083], ["C", "2a", 0, 0, 0]], "relaxed_in": "r²SCAN", "starting_structure": "a calculated one from the Open Quantum Materials Database"}, "ground_state": {"method": "r²SCAN", "program": "dft", "energy_above_hull_meV_per_atom": 0, "magnetic_order": "antiferromagnetic"}, "notes_on_the_results": {"notes": ["The plasma frequency is 2.04 eV at 5° from c, 1.96 along b and 1.76 at 5° from the normal to the bc plane, with a root mean square of 1.92. On their own k-mesh, these sums have 0.60 states per eV and atom at the Fermi level.", "The resistivity times λ is 25.9 × 10⁻¹⁶ Ω m² at 7° from c, 29.4 along b and 33.3 at 7° from the normal to the bc plane, with a harmonic mean of 29.2."]}, "run_times": {"this_property": ["r²SCAN single point with band energies, 5 runs (14 atoms, 384 k-points, spin-polarised): from 51 s (bands at 257 k-points) to 1.7 min (bands at 320 k-points) on 16 vCPUs (Intel Xeon), summing to 6.5 min.", "BoltzTraP2, band interpolation and Boltzmann transport, 3 runs (14 atoms): from 3 s (10 bands, 96 irreducible k-points) to 4 s (12 bands, 613 irreducible k-points) on 4 vCPUs (AMD EPYC), summing to 10 s.", "Together these used 1.7 vCPU-hours."]}}